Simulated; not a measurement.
{"formula": "Ru2CrSn", "space_group": "Fm-3m", "property": "magnetic moments under pressure", "method": {"name": "r²SCAN, from cells of slightly less and more volume with the shape and atoms relaxed, at 0 K", "program": "dft", "known_error": "In our tests of r²SCAN on three strongly magnetic metals, the net moment's fall with pressure was within 12% of the measured one in two of them, but three times too small in YFe₂, and in 29 crystals whose d ln m/d ln V was 1 or more, another meta-GGA found no magnetic order in half, and typically differed by a factor of two in the rest."}, "notes": ["The values leave out spin–orbit coupling.", "The remaining notes are on the crystal's structure and ground state.", "r²SCAN can give a metal moments that are too large, or that the real one lacks, and can choose the wrong order."], "structure": {"cell": {"a": 6.189}, "sites": [["Ru", "8c", 0.25, 0.25, 0.25], ["Cr", "4a", 0, 0, 0], ["Sn", "4b", 0.5, 0.5, 0.5]], "relaxed_in": "r²SCAN", "starting_structure": "a calculated one from the Materials Cloud three-dimensional crystals database, as copied in the data set Massive Atomic Diversity"}, "values": {"log_moment_slope_with_log_volume": 1.1, "hydrostatic_bulk_modulus_GPa": 219}, "ground_state": {"method": "r²SCAN", "program": "dft", "energy_above_hull_meV_per_atom": 0, "magnetic_order": "antiferromagnetic"}, "notes_on_the_results": {"notes": ["With 2% less and more volume (steps of 0.02 in ln V), and the shape and atoms relaxed, in the same magnetic order, the pressure changes by +4.60 and −4.16 GPa, which is a bulk modulus of 219 GPa.", "The integral of the spin density's size, which is 0.76 μB per atom, changes by −2.15% when squeezed and by +2.25% when stretched, so d ln m/d ln V is 1.10.", "The remaining notes are on the crystal's structure and ground state.", "Spin–orbit coupling takes the ground state's density of states at the Fermi level from 0.04 to 0.43 per eV per atom."]}, "run_times": {"this_property": ["r²SCAN relaxation in a fixed cell, 5 runs (16 atoms, 392 k-points, spin-polarised, 1 step): 20 to 26 s each on 16 vCPUs (AMD EPYC), summing to 1.9 min."]}}